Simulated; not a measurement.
{"formula": "K3Lu(PO4)2", "space_group": "P2_1/m", "property": "orbital make-up of the electronic states", "method": {"name": "r²SCAN, with Löwdin's projections of the states", "program": "our DFT code", "known_error": "In our tests on 61 crystals, our DFT code and VASP agreed within 0.05 eV on a centre and 1 point on a share nine times in ten, but another choice of orbitals often changes a share by 10 to 60% of itself, and typically moves a centre by 0.1 eV, or by 0.3 for an early metal's d and 0.7 for a metal's p."}, "notes": ["Our DFT code projects the states on free atoms' orbitals, made orthogonal by Löwdin's method, and our own script averages over energy, so counts and shares are approximate.", "A shell's centre is the mean energy of the middle 80% of its filled states, over all its element's atoms, and its marks are the means around their 10% and 90% points. Its count includes its share of the bonds, so a formally empty shell has one too.", "What a shell has below the lowest energy that is counted, as in the 2s bands of N, O and F, is left out, so its count can be short.", "Energies are from the valence-band top, and states are counted down to −12 eV, or −17 for K 3p. A shell may have gaps between its marks, so its centre is a mean and needn't be a level. Weight in a distant band can pull a mark far out, and the centre too.", "The shares of the highest filled and the lowest empty state are means over any states that are degenerate with them. Those within 0.3 eV can differ, since a flatter band nearby can outweigh that state.", "The d shell of Lu is wide enough to take in part of the neighbours' states, so its weight in the filled states can be too high.", "r²SCAN puts Lu's filled 4f levels too high, so their centre is too shallow.", "These states are calculated without spin–orbit coupling, which would split Lu 4f.", "The remaining notes are on the crystal's structure and ground state.", "The gap in r²SCAN is typically 20 to 30% too narrow, by our tests."], "caution": "Some of these results are doubtful; see the notes after them.", "structure": {"cell": {"a": 7.359, "b": 5.597, "c": 9.274, "beta": 90.89}, "sites": [["K", "2e", 0.0029, 0.25, 0.1915], ["K", "2e", 0.2962, 0.25, 0.9202], ["K", "2e", 0.8644, 0.25, 0.5862], ["Lu", "2e", 0.5078, 0.25, 0.2871], ["P", "2e", 0.3173, 0.25, 0.5726], ["P", "2e", 0.726, 0.25, 0.9077], ["O", "2e", 0.2122, 0.25, 0.4269], ["O", "2e", 0.519, 0.25, 0.5335], ["O", "2e", 0.6672, 0.25, 0.067], ["O", "2e", 0.9326, 0.25, 0.8962], ["O", "4f", 0.2693, 0.0254, 0.662], ["O", "4f", 0.3519, 0.525, 0.1686]], "relaxed_in": "r²SCAN", "starting_structure": "a calculated one from the Materials Project"}, "values": {"filled_shells": {"K 3p": {"electrons_per_atom": 6.0, "centre_eV": -11.4, "lower_mark_eV": -11.7, "upper_mark_eV": -11.1}, "Lu 5d": {"electrons_per_atom": 1.2, "centre_eV": -3.45, "lower_mark_eV": -6.5, "upper_mark_eV": -0.9}, "Lu 4f": {"electrons_per_atom": 14.0, "centre_eV": -2.04, "lower_mark_eV": -2.4, "upper_mark_eV": -1.7}, "P 3p": {"electrons_per_atom": 1.1, "centre_eV": -4.77, "lower_mark_eV": -5.4, "upper_mark_eV": -2.9}, "O 2p": {"electrons_per_atom": 5.1, "centre_eV": -2.42, "lower_mark_eV": -5.6, "upper_mark_eV": -0.4}}, "shares_within_0.3_eV_of_the_valence_band_top_percent": {"O 2p": 98, "Lu 4f": 1, "the rest": 1}, "shares_within_0.3_eV_of_the_conduction_band_bottom_percent": {"Lu 5d": 11, "O 2p": 2, "P 3p": 1, "the rest": 86}, "shares_of_the_highest_filled_state_percent": {"O 2p": 98, "Lu 4f": 1, "the rest": 1}, "shares_of_the_lowest_empty_state_percent": {"Lu 5d": 8, "O 2p": 1, "the rest": 91}}, "ground_state": {"method": "r²SCAN", "program": "our DFT code", "energy_above_hull_meV_per_atom": 0, "magnetic_order": "none"}, "notes_on_the_results": {"notes": ["The highest energy at which K 3p holds most of the states is −11.07 eV, and the next band begins 3.25 eV above that.", "The rest of the states lies in shells that aren't named, such as most elements' outer s, or in no orbital, as between the atoms. At the conduction-band bottom it is so large that the named shells are a poor description. Most metals' empty p shells aren't projected on, so their neighbours' counts and shares take in part of that weight."]}, "run_times": {"this_property": ["Our DFT code, r²SCAN single point with density of states (28 atoms, 60 k-points, 480-point k-mesh for the density of states): 56 s on 16 vCPUs (AMD EPYC)."]}}